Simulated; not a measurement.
{"formula": "Na2BaTi2Si4O14", "space_group": "Ima2", "property": "band gap under pressure", "method": {"name": "r²SCAN, from cells of slightly less and more volume with the shape and atoms relaxed, at 0 K", "program": "dft", "known_error": "In our tests of r²SCAN on nine mostly stiff crystals without moments, the gap's dE/d ln V was on average 1.0 eV from the measured one and its dE/dP 7 meV per GPa, though a soft crystal's error per GPa can be many times that."}, "notes": ["The remaining notes are on the crystal's structure and ground state.", "In a wide-gap oxide of Ti, V, Nb, Ta, Mo or W, the gap in r²SCAN is typically 0 to 15% below the measured edge of absorption, by our tests."], "caution": "Some of these results are doubtful; see the notes after them.", "structure": {"cell": {"a": 10.413, "b": 13.918, "c": 8.1}, "sites": [["Na", "4a", 0, 0, 0], ["Na", "4b", 0.25, 0.1509, 0.0064], ["Ba", "4b", 0.25, 0.7489, 0.5015], ["Ti", "4b", 0.25, 0.5316, 0.7725], ["Ti", "4b", 0.25, 0.5333, 0.2747], ["Si", "8c", 0.0297, 0.1445, 0.2962], ["Si", "8c", 0.0298, 0.1452, 0.6925], ["O", "4b", 0.25, 0.5343, 0.9838], ["O", "4b", 0.25, 0.5474, 0.4856], ["O", "8c", 0.0367, 0.1409, 0.4943], ["O", "8c", 0.0892, 0.2492, 0.2422], ["O", "8c", 0.1173, 0.0659, 0.7809], ["O", "8c", 0.1192, 0.0647, 0.2121], ["O", "8c", 0.1188, 0.6387, 0.7383], ["O", "8c", 0.1191, 0.6405, 0.2478]], "relaxed_in": "r²SCAN", "starting_structure": "a calculated one from the Materials Project"}, "values": {"gap_slope_with_pressure_meV_per_GPa": 13.3, "gap_slope_with_log_volume_eV": -1.18, "least_direct_gap_slope_with_log_volume_eV": -1.41, "hydrostatic_bulk_modulus_GPa": 88.6}, "ground_state": {"method": "r²SCAN", "program": "dft", "energy_above_hull_meV_per_atom": 15, "band_gap_eV": 3.93, "magnetic_order": "none"}, "notes_on_the_results": {"notes": ["With 2% less and more volume (steps of 0.02 in ln V), and the shape and atoms relaxed, the pressure changes by +1.87 and −1.68 GPa, which is a bulk modulus of 88.6 GPa. Each 1% of volume changes a by 0.33%, b by 0.24% and c by 0.43%.", "The r²SCAN gap changes by +23 meV when squeezed and by −24 meV when stretched, so dE/d ln V is −1.18 eV and dE/dP is 13.3 meV per GPa.", "The least direct gap changes by +28 meV when squeezed and by −28 meV when stretched, so its dE/d ln V is −1.41 eV and its dE/dP is 15.9 meV per GPa.", "A small strain leads to a lower energy, so the structure may be unstable, and these results are for it with its symmetry kept."]}, "run_times": {"this_property": ["r²SCAN relaxation in a fixed cell, 6 runs (46 atoms, 72 k-points): from 52 s (6 steps) to 3.0 min (7 steps) on 16 vCPUs, summing to 8.9 min.", "r²SCAN single point with band energies, 3 runs (46 atoms, 3×3×3 k-mesh, bands at 40 k-points): 23 to 56 s each on 16 vCPUs, summing to 2.2 min.", "Together these used 3.0 vCPU-hours."]}}